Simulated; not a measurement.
{"formula": "Mg2Zr2Zn", "space_group": "I4/mmm", "property": "optical response and colour of a metal", "method": {"name": "r²SCAN", "program": "dft", "known_error": "In our tests on 21 metals, its reflectance near 633 nm missed the measured one by 4 percentage points in the median, but by 19 to 28 in copper, TiN and AuAl₂, and in an earlier test by 38 in VN."}, "notes": ["The spectrum is that of independent particles, without local fields or spin–orbit coupling. The free electrons' damping isn't calculated, but taken as 0.1 eV. The transitions between bands are smeared by 0.1 eV, and their lifetimes, which would smooth peaks and dips, are left out.", "A reflectance is a flat surface's at normal incidence, and the colour is that of its mirror reflection in daylight. They and ε are means over polarisations. The film is free-standing and has that mean ε, and the sunlight is AM1.5G. The sphere is far smaller than the wavelength, and a value for a range is a mean over photon energy. The dip is the lowest clear local minimum from 390 to 750 nm, and its place is only rough.", "These are the figures of the magnetic order that is given, and can change much with that order. The plasma energy and colour can be far off if the moments are false.", "The lowest plasmon is taken as the first energy at which ε₁ rises through zero with an ε₂ under 2, or under 5 if that zero is sharp. The strongest peak of energy loss can lie far higher. Over 8 eV ε₁ often grazes zero, so the plasmon can be many eV wide, and another zero could have counted. Its energy hasn't been tested against measurement."], "caution": "The crystal's structure or ground state is in some doubt; see the notes after the results.", "values": {"unscreened_plasma_energy_of_free_electrons_eV": 3.54, "least_unscreened_plasma_energy_over_polarisations_eV": 1.78, "polarisation_of_plasmon_and_onset": "across c", "lowest_plasmon_eV": 14.2, "interband_onset_eV": null, "reflectance_percent": {"450 nm": 52, "550 nm": 54, "633 nm": 56, "650 nm": 57}, "permittivity_at_633_nm": {"ε1": -2.6, "ε2": 20}, "dip_in_reflectance": {"wavelength_nm": 460, "reflectance_percent": 52}, "interband_ε2": {"0.5 eV": 45, "0.75 eV": 52, "1 eV": 39, "1.25 eV": 31, "1.5 eV": 28, "2 eV": 20, "3 eV": 15, "5 eV": 4.7}, "plasmonic_quality_−ε1/ε2_at_633_nm": 0.13, "colour_CIELAB": {"L*": 79, "a*": 2, "b*": 2, "C*": 2}, "sunlight_absorbed_by_an_opaque_piece_percent": 40, "daylight_through_a_10_nm_film_percent": 24, "width_of_hyperbolic_range_eV": 0.0, "absorption_of_a_small_sphere_in_water_um2_per_um3": {"400 to 700 nm": 15, "700 to 1350 nm": 5.0}, "mean_interband_ε2_from_800_to_2500_nm": 40}, "structure": {"cell": {"a": 3.17, "c": 20.535}, "sites": [["Mg", "4e", 0, 0, 0.1976], ["Zr", "4e", 0, 0, 0.4109], ["Zn", "2a", 0, 0, 0]], "relaxed_in": "r²SCAN", "starting_structure": "a calculated one from the Alexandria database"}, "ground_state": {"method": "r²SCAN", "program": "dft", "energy_above_hull_meV_per_atom": 28, "magnetic_order": "antiferromagnetic", "kind_of_order_is_decided_in_this_method": false}, "notes_on_the_results": {"notes": ["The free electrons' plasma energy is 3.54 eV (4.2 across c and 1.8 along c). The plasmon is given for light polarised across c, where the crystal conducts best. With the transitions between bands, the lowest plasmon lies at 14.20 eV, where that polarisation's ε₁ rises through zero and ε₂, with the free electrons' part, is 0.24.", "Up to 8 eV, the mean ε₂ of the transitions between bands has local peaks of 54 at 0.7 eV and 5.1 at 6.1 eV. For light polarised across c, the ε₂ of the transitions between bands is already over 1 at 0.3 eV, the lowest energy that is looked at, so no onset is given. A clear window, in which it stays under 1 just above the plasmon, is looked for only where the plasmon lies under 5 eV.", "At 633 nm, depending on the polarisation, it reflects 53% across c and 62% along c, a contrast of 8 points by the unrounded values.", "The absorption of a small sphere of it in water has no strong, clear peak between 0.5 and 5 eV, but rises to 108 μm² per μm³ by 5 eV. The sphere's plasmon needs ε₁ near −3.5 and a small ε₂.", "From 0.3 eV, the lowest energy that is looked at, to 1.33 eV, ε₁ is negative for one polarisation and positive for another. But to count as hyperbolic it has to be larger in size than ε₂ in both, and no such range is 0.05 eV wide. Within that stretch it comes nearest at 0.44 eV, where ε is −38 + 58i across c and 28 + 46i along c.", "The remaining notes are on the crystal's structure and ground state.", "The magnetic order is undecided, since the lowest states are too close to rank with confidence. Only some starts reach its moments, and DFT often gives such a metal moments that the real one lacks, so this one's may not be real."]}, "run_times": {"this_property": ["r²SCAN single point with independent-particle optics (10 atoms, 512 k-points, 128-point k-mesh for the optics, 139 bands, k·p interpolation between the k-points, spin-polarised): 85 s on 16 vCPUs (AMD EPYC)."]}}